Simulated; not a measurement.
{"title": "Diffusion of Na through Pd₂Si, by Pd vacancies", "series": ["Guests in Pd₂Si, on the Pd site", "Na in silicides, on a metal's site"], "method": "Plane-wave PAW DFT in our DFT code, in a neutral periodic cell of the ideal crystal, of fixed size, at 0 K, with no zero-point energy or spin–orbit coupling. The learned potential PET-OMat-S 1.0 proposed starting structures, and gives none of the values. r²SCAN relaxed them with quicker settings: a 2×2×2 k-mesh, a smearing of 0.2 eV, coarser grids, larger cores for a host's late metals, and plane waves that fade out around 390 eV. r²SCAN's energies are single points at those structures, on a 6×6×5 mesh (interpolated from a coarser one) with that cutoff at 390 eV and a search for lower electronic and magnetic states, and are extrapolated from a smearing of 0.1 eV to none. PBEsol, RPBE and optB86b-vdW gave single points on the coarse mesh, with spin only where r²SCAN has moments and with those structures stretched to each one's own lattice, and take r²SCAN's correction for the mesh.", "search": "The potential found 21 forms and tried 92 paths between them. r²SCAN then made 26 relaxations, screened the saddles that could matter by single points, and made 23 climbing-image elastic bands, from bent starts. No saddle's vibrations were calculated. The search allows one vacancy, within 5.1 Å of the guest, and at most one host atom on a wrong site, so it leaves out clusters of vacancies. This is diffusion through the perfect lattice, while in a real film grain boundaries are often much faster.", "definitions": "The migration barrier is the highest saddle of the lowest path found on which the guest can travel without end, over the defect's lowest form. The pair has to travel as a whole, so the vacancy must also get round the guest, or leave it and come back. A binding energy is positive where the two attract. The activation energies are the highest saddle over the lone guest on its site, with and without the cost of making the vacancy, and hold at low temperature while few guests are paired. But where a vacancy costs less than the binding energy, most guests on these sites are paired in equilibrium, so the one with equilibrium vacancies counts from the pair, and equals the migration barrier. Clusters aren't allowed for. A guest that prefers another sort of site has to pay that difference too. A removed host atom goes to a reservoir at either of two limits. Each is where the host meets that pure element (face-centred cubic Pd; diamond-cubic Si) or, if that comes first, where the other element's vacancies cost nothing. Each method has its own limits, which are named as in r²SCAN. These are outer bounds, which ignore antisites, the host's other compounds and any that the guest would form. A relaxation volume is by how much the defect would swell the crystal at a fixed shape (which the bulk modulus also assumes), and directions are on the conventional cell's three axes.", "known_errors": "Against measurements, the main method's activation energies with equilibrium vacancies, taken at a pure element's chemical potential or midway between the two and not at these records' narrower limits, were 51% off on average (2.25 eV, and at worst 101% too high, for Mo in MoSi₂) for 10 cases in TiC, ZrC, NbC, NiAl, MoSi₂, TiSi₂, CoSi₂ and TiN, and 9 were too high. That misses our mark for the values. The other functionals erred alike. The cell's size and the search's limits explain a part. The rest, which wasn't tested, is probably that real samples are off stoichiometry, and diffuse by clusters of defects or along boundaries. So diffusion in a real film may be many decades faster. The barrier wasn't checked apart from the other terms. In tests, a final mesh 1.6 times as dense moved 9 barriers by 0.01 eV on average (0.4% of their size, and 0.03 eV at most), and 21 vacancies' formation energies by 0.03 eV on average (1.4% of their size, and 0.13 eV at most). Cells of twice the size moved 14 barriers by 0.09 eV on average (3.0% of their size, and 0.39 eV at most), and 12 vacancies' formation energies by 0.07 eV on average (2.3% of their size, and 0.29 eV at most). VASP in our DFT code's place moved 7 barriers by 0.01 eV on average (0.3% of their size, and 0.02 eV at most), and 4 vacancies' formation energies by 0.01 eV on average (0.3% of their size, and 0.02 eV at most). The search can miss a lower path or form. Of 53 routes that a test searched again, twice as hard and with other potentials, 4 ended with a saddle or a resting form over 0.1 eV lower, and 2 with one that much higher, by up to 23% of the barrier. Binding energies are less sure in proportion. The denser mesh moved 7 of them by 0.03 eV on average (9% of their size, and 0.06 eV at most), and the larger cells moved 10 by 0.04 eV (10%, and 0.14 eV at most).", "host": {"name": "Pd₂Si", "structure": "Fe₂P type", "space_group": "P-62m (189)", "r²SCAN lattice constants, Å": [6.468, 6.468, 3.505], "r²SCAN bulk modulus, GPa": 194, "supercell": "108 sites, at least 11.2 Å from their images", "formation energy, eV per atom": {"r²SCAN": -0.69, "PBEsol": -0.76, "RPBE": -0.66, "optB86b-vdW": -0.67}, "r²SCAN mean Bader charges, e": {"Pd": -0.39, "Si": 0.78}, "r²SCAN chemical potentials, in eV from the pure elements'": {"Pd-rich": {"Pd": 0.0, "Si": -2.08}, "Si-rich": {"Pd": -1.04, "Si": 0.0}}}, "values": {"migration barrier, eV": {"r²SCAN": 1.11, "PBEsol": 1.35, "RPBE": 1.01, "optB86b-vdW": 1.25}, "vacancy's formation energy, eV": {"against pure Pd": {"r²SCAN": 1.58, "PBEsol": 1.71, "RPBE": 1.44, "optB86b-vdW": 1.64}, "Pd-rich": {"r²SCAN": 1.58, "PBEsol": 1.71, "RPBE": 1.44, "optB86b-vdW": 1.64}, "Si-rich": {"r²SCAN": 0.54, "PBEsol": 0.57, "RPBE": 0.45}}, "activation energy with equilibrium vacancies, eV": {"Pd-rich": {"r²SCAN": 2.64, "PBEsol": 2.96, "RPBE": 2.41, "optB86b-vdW": 2.76}, "Si-rich": {"r²SCAN": 1.6, "PBEsol": 1.81, "RPBE": 1.42, "optB86b-vdW": 1.75}}, "binding energy of the lowest pair, eV": {"r²SCAN": 0.05, "PBEsol": 0.1, "RPBE": 0.04, "optB86b-vdW": 0.13}, "activation energy at a fixed concentration of vacancies, eV": {"r²SCAN": 1.06, "PBEsol": 1.25, "RPBE": 0.97, "optB86b-vdW": 1.12}, "the path's highest hop that moves the guest": {"in which": "the guest moves 3.14 Å", "its top over the lowest pair, eV": {"r²SCAN": 0.29, "PBEsol": 0.56, "RPBE": 0.17, "optB86b-vdW": 0.55}}, "directions": "That barrier is for travel within the (0 0 1) plane or any equivalent. A vacancy that goes further than 5.1 Å from the guest wasn't tried, and might open more directions at that barrier.", "migration barrier in all three dimensions (an upper bound), eV": {"r²SCAN": 1.65, "PBEsol": 1.85, "RPBE": 1.5, "optB86b-vdW": 1.68}}, "rates": {"about": "Each is log₁₀ of a rate in s⁻¹, as ν exp(−E/kT) with that functional's energy. ν is 2 THz, the frequency in a sine-shaped well of the limiting hop's r²SCAN height, length and mass. That leaves out the entropy and the number of equivalent hops, which can add two or more decades, and an error of 0.1 eV is 0.75 decades at 400 °C.", "one pair's passages over the highest saddle": {"100 °C": {"r²SCAN": -2.7, "PBEsol": -5.9, "RPBE": -1.3, "optB86b-vdW": -4.6}, "400 °C": {"r²SCAN": 4.0, "PBEsol": 2.2, "RPBE": 4.7, "optB86b-vdW": 2.9}, "800 °C": {"r²SCAN": 7.1, "PBEsol": 6.0, "RPBE": 7.6, "optB86b-vdW": 6.4}}}, "the lowest form, in r²SCAN": {"form": "The guest is on a site of Pd, 0.11 Å from its centre. Empty site: Pd (4.7 Å from the guest).", "guest's nearest atoms' distances, Å": {"Pd": [2.8, 2.82, 2.9, 2.9, 2.92, 2.93, 3.1, 3.17, 3.31, 3.35, 3.43, 3.48], "Si": [2.83, 2.84, 2.84, 2.84, 2.85]}, "guest's Bader charge, e": 0.79, "guest's Bader volume, Å³": 7.1, "guest's moment, μB": 0.0, "relaxation volume, Å³": -1.6, "atoms around the guest (x y z from it, Å)": "Pd 2.10 0.00 1.86; Pd 2.10 0.00 -1.88; Si 0.60 -1.94 1.97; Si 0.59 -1.95 -1.97; Si 0.61 1.95 1.97; Si 0.60 1.95 -1.97; Si -2.85 0.01 0.06; Pd -1.83 1.48 -1.70; Pd -1.84 -1.47 -1.70; Pd -1.85 -1.48 1.70; Pd -1.86 1.50 1.70; Pd 2.28 2.10 -0.01; Pd 2.35 -2.12 -0.02; Pd -0.51 -3.27 -0.02; Pd -0.54 3.30 -0.02; Pd -0.17 0.01 3.42; Pd -0.15 0.00 -3.47"}, "the highest saddle, in r²SCAN": {"on a hop in which": "an atom of Pd moves 3.41 Å", "that atom's nearest atoms' distances, Å": {"Si": [2.39, 2.39, 3.09], "Na": [2.6], "Pd": [2.69, 2.69]}, "guest's nearest atoms' distances, Å": {"Pd": [2.6, 2.78, 2.78, 2.85, 2.85, 2.92, 2.93, 3.12, 3.21], "Si": [2.75, 2.75, 2.76, 3.15, 3.15]}, "guest's Bader charge, e": 0.78, "guest's Bader volume, Å³": 6.9, "guest's moment, μB": 0.0, "relaxation volume, Å³": 6.5, "atoms around the guest (x y z from it, Å)": "Pd 0.83 2.47 0.00; Si 0.62 -1.84 -1.94; Si 0.62 -1.84 1.94; Si -2.76 0.19 0.00; Pd 2.10 0.19 -1.81; Pd 2.10 0.19 1.81; Pd -1.84 -1.35 -1.71; Pd -1.84 -1.35 1.71; Pd -1.73 1.65 -1.68; Pd -1.73 1.65 1.68; Pd 2.40 -2.00 0.00; Si 0.60 2.03 -2.33; Si 0.60 2.03 2.34; Pd -0.54 -3.17 0.00; Pd -0.13 0.01 -3.47; Pd -0.13 0.01 3.48"}, "path": {"about": "Energies here are r²SCAN's with the quicker settings, over form A, which is the lowest with the final ones. These hops can be repeated without end, and each round advances the guest by 3.23 Å along [1 1 0] on average.", "forms": {"A": {"energy, eV": 0.0, "form": "The guest is on a site of Pd, 0.11 Å from its centre. Empty site: Pd (4.7 Å from the guest)."}, "B": {"energy, eV": 0.02, "form": "The guest is on a site of Pd, 0.16 Å from its centre. Empty site: Pd (4.6 Å from the guest)."}, "C": {"energy, eV": 0.08, "form": "The guest is on a site of Pd, 0.16 Å from its centre. Empty site: Pd (4.8 Å from the guest)."}, "D": {"energy, eV": 0.04, "form": "The guest is on a site of Pd, 0.26 Å from its centre. Empty site: Pd (2.6 Å from the guest)."}, "E": {"energy, eV": 0.12, "form": "The guest is on a site of Pd, 0.38 Å from its centre. Empty site: Pd (3.1 Å from the guest)."}, "F": {"energy, eV": 0.13, "form": "The guest is on a site of Pd, 0.18 Å from its centre. Empty site: Pd (3.5 Å from the guest)."}}, "hops": [{"from": "B", "to": "C", "in which": "an atom of Pd moves 2.65 Å", "top, eV": 0.96}, {"from": "C", "to": "D", "in which": "an atom of Pd moves 2.62 Å", "top, eV": 1.16}, {"from": "D", "to": "C", "in which": "an atom of Pd moves 2.62 Å", "top, eV": 1.16}, {"from": "C", "to": "B", "in which": "an atom of Pd moves 2.65 Å", "top, eV": 0.96}, {"from": "B", "to": "E", "in which": "an atom of Pd moves 2.62 Å", "top, eV": 0.69}, {"from": "E", "to": "F", "in which": "an atom of Pd moves 3.41 Å", "top, eV": 1.12}, {"from": "F", "to": "E", "in which": "the guest moves 3.14 Å", "top, eV": 0.35}, {"from": "E", "to": "B", "in which": "an atom of Pd moves 2.62 Å", "top, eV": 0.69}]}, "run_times": ["r²SCAN relaxation of the perfect supercell, in our DFT code (108 atoms): 83 s on 16 vCPUs (AMD EPYC).", "r²SCAN single points at the full cutoff, on the fine mesh with a search for lower electronic states, and on the coarse mesh, in our DFT code, 11 runs (107 to 108 atoms): 27 to 37 s each on one H100.", "single points in PBEsol, RPBE, optB86b-vdW, in our DFT code, 4 runs (107 to 108 atoms): 11 to 35 s each on one H100.", "relaxations of a reference crystal or molecule in each functional, in our DFT code, 8 runs (1 to 9 atoms): 5 to 43 s each on 8 vCPUs (AMD EPYC, Intel Xeon).", "a search for forms and paths with the learned potential PET-OMat-S 1.0, which only proposes structures (107 atoms): 771 s on 8 vCPUs (Intel Xeon).", "a stretch of the search for the lowest path, which is many r²SCAN relaxations and elastic bands, in our DFT code (107 atoms): 486 s on one H100.", "a search for single sites' forms with the learned potential PET-OMat-S 1.0, which only proposes structures, 2 runs (107 to 108 atoms): 143 to 696 s each on 4 vCPUs (AMD EPYC, Intel Xeon).", "r²SCAN relaxations of one site, in our DFT code, 2 runs (107 to 108 atoms): 149 to 579 s each on 8 vCPUs (AMD EPYC 9755, Intel Xeon)."]}